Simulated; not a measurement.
{"formula": "Ni2GaO4", "space_group": "Fd-3m", "property": "magnetic ground state among collinear orders", "method": {"name": "r²SCAN+U (U = 2.4 eV on Ni)", "program": "dft", "known_error": "On oxides and halides with a U in our tests, it told rightly whether a magnet has a net moment or is an antiferromagnet in 158 of 184, missed measured ordered moments by 0.3 μB on average, and gave an order to 10 of 11 that really have none. Its competing phases and elements may have used one too. Put on one zero, their energies agreed within 0.13 meV per atom in nine of ten, but about one magnetic run in fifty ended in another state."}, "notes": ["The moments are spins alone, and a site's is that within a sphere whose radius is about 0.4 of its atom's shortest bond.", "The polarisation is averaged over about 0.1 eV."], "caution": "Some of these results are doubtful; see the notes after them.", "structure": {"origin_choice": 2, "cell": {"a": 8.224}, "sites": [["Ni", "16c", 0, 0, 0], ["Ga", "8b", 0.375, 0.375, 0.375], ["O", "32e", 0.2439, 0.2439, 0.2439]], "relaxed_in": "r²SCAN+U (U = 2.4 eV on Ni)", "starting_structure": "a calculated one from the Open Quantum Materials Database"}, "values": {"magnetic_order": "ferromagnetic", "kind_of_order_is_decided_in_this_method": true, "net_moment_μB_per_formula_unit": 3.0, "magnetisation_T": 0.5, "site_moments_μB": {"Ni": 1.48}, "spin_polarisation_at_fermi_level_percent": 100, "whole_band_gap_of_the_insulating_spin_eV": 3.88, "list_of_orders": [{"order": "parallel spins", "energy_meV_per_magnetic_atom": 0}, {"order": "spins opposed in 1/4 of the Ni–Ni pairs at 2.91 Å and half at 5.04 Å", "energy_meV_per_magnetic_atom": 34}, {"order": "spins opposed in 2/3 of the Ni–Ni pairs at 2.91 Å and 2/3 at 5.04 Å", "energy_meV_per_magnetic_atom": 45}, {"order": "spins opposed in 1/3 of the Ni–Ni pairs at 2.91 Å and 2/3 at 5.04 Å", "energy_meV_per_magnetic_atom": 50}]}, "ground_state": {"method": "r²SCAN+U", "program": "dft", "energy_above_hull_meV_per_atom": 14}, "notes_on_the_results": {"notes": ["By their coarse meshes of k-points, the list's energies can be several meV off.", "Learned potentials relaxed some other structures of this formula and put them higher, and DFT didn't calculate them, so one may still be lower.", "This is the lowest state found from six collinear starts. The list's distances and energies, per Ni, are from rougher runs with fewer k-points, on the structure relaxed from parallel spins. With the two compared states relaxed and with the full k-points, the best other state lies 28 meV per Ni higher. The list leaves out further states, from +80 up.", "The electrons with a U may settle in several states, and this is the lowest that a search found in this cell.", "It is a half-metal, with its gap in the minority spin.", "The crystal comes out as a metal with its U, which suits insulators: a U favours moments, and an order of charges or orbitals that would open a gap can be missed."]}}